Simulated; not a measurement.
{"formula": "Bi6TiO8(PO4)2", "space_group": "C2", "property": "elastic stiffness", "method": {"name": "r²SCAN, from the stresses under strains of about 1% with the atoms relaxed, at 0 K", "program": "dft", "known_error": "In our tests of r²SCAN on semiconductors and insulators without moments, the bulk modulus was typically 6% from the measured one (167 crystals), and the shear modulus 4%, mostly too high (57)."}, "notes": ["The constants are the independent ones, in Voigt's notation, with x along a and y in the plane of a and b.", "The first three moduli are a polycrystal's, as Hill's means of Reuss's and Voigt's bounds, and they give the sound speeds and the Debye temperature. The hydrostatic bulk modulus is a single crystal's, in the limit of zero pressure. The minimum conductivity is Cahill's estimate of what vibrations alone would carry in the same solid fully disordered, at high temperature, and isn't the crystal's.", "An elastically stable crystal can still have unstable vibrations.", "The values leave out spin–orbit coupling."], "structure": {"cell": {"a": 15.32, "b": 5.401, "c": 11.311, "beta": 132.47}, "sites": [["Bi", "4c", 0.0108, 0, 0.6779], ["Bi", "4c", 0.161, 0.4523, 0.9857], ["Bi", "4c", 0.1615, 0.4982, 0.6524], ["Ti", "2a", 0, 0.0185, 0], ["P", "4c", 0.1421, 0.5344, 0.2712], ["O", "2b", 0, 0.254, 0.5], ["O", "2b", 0, 0.7428, 0.5], ["O", "4c", 0.0671, 0.5187, 0.3156], ["O", "4c", 0.0878, 0.0715, 0.9439], ["O", "4c", 0.1017, 0.7726, 0.1633], ["O", "4c", 0.1143, 0.3101, 0.1638], ["O", "4c", 0.1681, 0.2652, 0.8178], ["O", "4c", 0.1725, 0.7612, 0.8224], ["O", "4c", 0.2253, 0.0567, 0.5912]], "relaxed_in": "r²SCAN", "starting_structure": "a calculated one from the Materials Project"}, "values": {"bulk_modulus_GPa": 60.5, "shear_modulus_GPa": 38.4, "young_modulus_GPa": 95.1, "poisson_ratio": 0.24, "elastically_stable": true, "elastic_constants_GPa": {"C11": 95.0, "C12": 26.0, "C13": 38.5, "C22": 153, "C23": 26.7, "C33": 133, "C44": 35.7, "C55": 42.0, "C66": 26.4, "C15": 13.4, "C25": 3.3, "C35": 11.8, "C46": -0.4}, "density_g_per_cm3": 7.79, "hydrostatic_bulk_modulus_GPa": 58.3, "bulk_modulus_bounds_GPa": [58.3, 62.6], "shear_modulus_bounds_GPa": [36.7, 40.1], "universal_anisotropy_index": 0.54, "bulk_over_shear_modulus": 1.57, "young_moduli_along_x_y_z_GPa": [79.2, 144, 114], "linear_compressibilities_along_x_y_z_per_TPa": [8.0, 4.45, 4.69], "longitudinal_sound_speed_km_per_s": 3.79, "transverse_sound_speed_km_per_s": 2.22, "mean_sound_speed_km_per_s": 2.46, "debye_temperature_K": 305, "minimum_lattice_thermal_conductivity_W_per_m_K": 0.8}, "ground_state": {"method": "r²SCAN", "program": "dft", "energy_above_hull_meV_per_atom": 0, "magnetic_order": "none"}, "notes_on_the_results": {"notes": ["The remaining notes are on the crystal's structure and ground state.", "Without spin–orbit coupling, a wide gap in r²SCAN of an oxide of Bi is typically within about 10% of the measured edge of absorption."]}, "run_times": {"this_property": ["r²SCAN relaxation in a fixed cell for the elastic constants, 9 runs (25 atoms, 72 k-points): from 42 s (7 steps) to 2.1 min (8 steps) on 16 vCPUs (AMD EPYC), summing to 11 min."]}}